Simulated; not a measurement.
{"formula": "La2MnRh3Sb4", "space_group": "P-4m2", "property": "orbital make-up of the electronic states", "method": {"name": "r²SCAN, with Löwdin's projections of the states", "program": "our DFT code", "known_error": "In our tests on 61 crystals, our DFT code and VASP agreed within 0.05 eV on a centre and 1 point on a share nine times in ten, but another choice of orbitals often changes a share by 10 to 60% of itself, and typically moves a centre by 0.1 eV, or by 0.3 for an early metal's d and 0.7 for a metal's p."}, "notes": ["Our DFT code projects the states on free atoms' orbitals, made orthogonal by Löwdin's method, and our own script averages over energy, so counts and shares are approximate.", "A shell's centre is the mean energy of the middle 80% of its filled states, over all its element's atoms, and its marks are the means around their 10% and 90% points. Its count includes its share of the bonds, so a formally empty shell has one too.", "Energies are from the Fermi level, and states are counted down to −12 eV, or −17 for La 5d, Sb 5s and Sb 5p. A shell may have gaps between its marks, so its centre is a mean and needn't be a level. Weight in a distant band can pull a mark far out, and the centre too.", "Densities of states are of both spins, and are converged to about 5%, except beside narrow peaks and in dips. Those at the Fermi level are averaged over about 0.1 eV, so beside a steep edge they take in its tail.", "The rest of the states lies in shells that aren't named, such as most elements' outer s, or in no orbital, as between the atoms. Most metals' empty p shells aren't projected on, so their neighbours' counts and shares take in part of that weight.", "The d shell of La is wide enough to take in part of the neighbours' states, so its weight in the filled states and at the Fermi level can be too high.", "The f shell of La is empty in the free atom, so its count is mixed in from other states, and its weight in the filled states and at the Fermi level depends much on the projection.", "These states are calculated without spin–orbit coupling, which would split Sb 5p.", "The remaining notes are on the crystal's structure and ground state.", "r²SCAN can give a metal moments that are too large, or that the real one lacks, and can choose the wrong order."], "values": {"filled_shells": {"La 5d": {"electrons_per_atom": 2.2, "centre_eV": -2.45, "lower_mark_eV": null, "upper_mark_eV": -0.4}, "La 4f": {"electrons_per_atom": 0.2, "centre_eV": -1.6, "lower_mark_eV": -4.7, "upper_mark_eV": -0.2}, "Mn 3d": {"electrons_per_atom": 5.5, "centre_eV": -3.4, "lower_mark_eV": -4.5, "upper_mark_eV": -1.3}, "Rh 4d": {"electrons_per_atom": 8.5, "centre_eV": -2.57, "lower_mark_eV": -4.7, "upper_mark_eV": -1.0}, "Sb 5s": {"electrons_per_atom": 1.5, "centre_eV": -10.14, "lower_mark_eV": -11.5, "upper_mark_eV": -6.0}, "Sb 5p": {"electrons_per_atom": 3.4, "centre_eV": -3.69, "lower_mark_eV": -5.7, "upper_mark_eV": -1.0}}, "states_at_the_fermi_level_per_eV_per_atom": 0.43, "mean_states_per_eV_per_atom_in_ranges_from_the_fermi_level": {"−1.5 to 0 eV": 0.7, "−0.3 to 0 eV": 0.51, "0 to 0.3 eV": 0.42, "0 to 1.5 eV": 0.5}, "shares_at_the_fermi_level_percent": {"Rh 4d": 31, "Sb 5p": 23, "La 5d": 20, "Mn 3d": 12, "La 4f": 4, "Sb 5s": 3, "the rest": 7}, "states_at_the_fermi_level_per_eV_per_atom_of_its_element": {"La 5d": 0.43, "La 4f": 0.095, "Mn 3d": 0.51, "Rh 4d": 0.45, "Sb 5s": 0.036, "Sb 5p": 0.25}}, "structure": {"cell": {"a": 4.56, "c": 10.695}, "sites": [["La", "2g", 0, 0.5, 0.2535], ["Mn", "1a", 0, 0, 0], ["Rh", "1b", 0.5, 0.5, 0], ["Rh", "2g", 0, 0.5, 0.6183], ["Sb", "1c", 0.5, 0.5, 0.5], ["Sb", "1d", 0, 0, 0.5], ["Sb", "2g", 0, 0.5, 0.8633]], "relaxed_in": "r²SCAN", "starting_structure": "a calculated one from the Alexandria database"}, "ground_state": {"method": "r²SCAN", "program": "our DFT code", "energy_above_hull_meV_per_atom": 47, "magnetic_order": "ferromagnetic"}, "repeats": [{"of": "the analysis of the shells", "report": ["Where the record gives no value, any figure that this repeat has for it isn't a value either.", "Our own script projected VASP's r²SCAN states of our DFT code's structure on free atoms' orbitals, made orthogonal by Löwdin's method, so counts and shares are approximate.", "Filled states per atom, of the shells that this analysis covers, with their centre, and in brackets their mean energies around the 10% and the 90% mark: La 5d, 2.2 electrons at −2.50 eV (−7.74 to −0.42); La 4f, 0.2 electrons at −1.65 eV (−4.84 to −0.20); Mn 3d, 5.5 electrons at −3.40 eV (−4.52 to −1.34); Rh 4d, 8.5 electrons at −2.57 eV (−4.67 to −0.96); Sb 5s, 1.5 electrons at −10.14 eV (−11.46 to −5.93); Sb 5p, 3.4 electrons at −3.70 eV (−5.73 to −0.97).", "Energies are from the Fermi level, and states are counted down to −12 eV, or −17 for La 5d, Sb 5s and Sb 5p. A shell may have gaps between its marks, and a little weight in a distant band can pull either one far out. The d shell of La is wide enough to take in part of its neighbours' states, so its count can be too high. The f shell of La is empty in the free atom, so what is counted in it is mixed in from other states, and depends much on the projection."]}, {"of": "the analysis of the Fermi level", "report": ["Where the record gives no value, any figure that this repeat has for it isn't a value either.", "Our own script projected VASP's r²SCAN states of our DFT code's structure on free atoms' orbitals, made orthogonal by Löwdin's method, so counts and shares are approximate.", "States at the Fermi level, per eV and per atom of each element: La 5d 0.429, La 4f 0.099, Mn 3d 0.515, Rh 4d 0.456, Sb 5s 0.037 and Sb 5p 0.249. So the states there are 19% La 5d, 4% La 4f, 12% Mn 3d, 31% Rh 4d, 3% Sb 5s, 23% Sb 5p and 7% in other orbitals. The d shell of La is wide enough to take in part of its neighbours' states, so its share can be too high. The f shell of La is empty in the free atom, so its share depends much on the projection.", "All the states, of both spins, per eV and atom: 0.442 at the Fermi level. Below it they average 0.511 over 0.3 eV and 0.700 over 1.5 eV, and above it 0.420 and 0.497.", "Within 1.5 eV of the Fermi level, and averaged over about 0.1 eV, that density is highest (0.95) at the lower end of that range. It is lowest (0.30) at +0.35 eV."]}], "notes_on_the_results": {"notes": ["Part of La 5d lies far down, among the s bands, which pull its lower mark down to −7.6 eV, so that isn't given as a value.", "Within 1.5 eV of the Fermi level the density of states, per eV and atom and averaged over about 0.1 eV, is highest (0.95) at the lower end of that range. Within 1.5 eV of the Fermi level it is lowest (0.30) at +0.35 eV."]}, "run_times": {"this_property": ["Our DFT code, r²SCAN single point with density of states (10 atoms, 256 k-points, 1,350-point k-mesh for the density of states, spin-polarised): 79 s on 16 vCPUs (AMD EPYC)."]}}